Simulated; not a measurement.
{"title": "Diffusion of Pt through HfB₂, by Hf vacancies", "series": ["Guests in HfB₂, on the Hf site", "Pt in conducting borides, oxides and phosphides, on a metal's site"], "method": "Plane-wave PAW DFT in our DFT code, in a neutral periodic cell of the ideal crystal, of fixed size, at 0 K, with no zero-point energy or spin–orbit coupling. The learned potential PET-OMat-S 1.0 proposed starting structures, and gives none of the values. r²SCAN relaxed them with quicker settings: a 2×2×2 k-mesh, a smearing of 0.2 eV, coarser grids, larger cores for a host's late metals, and plane waves that fade out around 390 eV. r²SCAN's energies are single points at those structures, on a 5×5×5 mesh (interpolated from a coarser one) with that cutoff at 570 eV and a search for lower electronic and magnetic states, and are extrapolated from a smearing of 0.1 eV to none. PBEsol, RPBE and optB86b-vdW gave single points on the coarse mesh, with spin only where r²SCAN has moments and with those structures stretched to each one's own lattice, and take r²SCAN's correction for the mesh.", "search": "The potential found 12 forms and tried 98 paths between them. r²SCAN then made 15 relaxations, screened the saddles that could matter by single points, and made 7 climbing-image elastic bands, from bent starts. No saddle's vibrations were calculated. The search allows one vacancy, within 5.7 Å of the guest, and at most one host atom on a wrong site, so it leaves out clusters of vacancies. This is diffusion through the perfect lattice, while in a real film grain boundaries are often much faster.", "definitions": "The migration barrier is the highest saddle of the lowest path found on which the guest can travel without end, over the defect's lowest form. The pair has to travel as a whole, so the vacancy must also get round the guest, or leave it and come back. A binding energy is positive where the two attract. The activation energies are the highest saddle over the lone guest on its site, with and without the cost of making the vacancy, and hold at low temperature while few guests are paired. But where a vacancy costs less than the binding energy, most guests on these sites are paired in equilibrium, so the one with equilibrium vacancies counts from the pair, and equals the migration barrier. Clusters aren't allowed for. A guest that prefers another sort of site has to pay that difference too. A removed host atom goes to a reservoir at either of two limits. Each is where the host meets that pure element (hexagonal close-packed Hf; α-rhombohedral B) or, if that comes first, where the other element's vacancies cost nothing. Each method has its own limits, which are named as in r²SCAN. These are outer bounds, which ignore antisites, the host's other compounds and any that the guest would form. A relaxation volume is by how much the defect would swell the crystal at a fixed shape (which the bulk modulus also assumes), and directions are on the conventional cell's three axes.", "known_errors": "Against measurements, the main method's activation energies with equilibrium vacancies, taken at a pure element's chemical potential or midway between the two and not at these records' narrower limits, were 51% off on average (2.25 eV, and at worst 101% too high, for Mo in MoSi₂) for 10 cases in TiC, ZrC, NbC, NiAl, MoSi₂, TiSi₂, CoSi₂ and TiN, and 9 were too high. That misses our mark for the values. The other functionals erred alike. The cell's size and the search's limits explain a part. The rest, which wasn't tested, is probably that real samples are off stoichiometry, and diffuse by clusters of defects or along boundaries. So diffusion in a real film may be many decades faster. The barrier wasn't checked apart from the other terms. In tests, a final mesh 1.6 times as dense moved 9 barriers by 0.01 eV on average (0.4% of their size, and 0.03 eV at most), and 21 vacancies' formation energies by 0.03 eV on average (1.4% of their size, and 0.13 eV at most). Cells of twice the size moved 14 barriers by 0.09 eV on average (3.0% of their size, and 0.39 eV at most), and 12 vacancies' formation energies by 0.07 eV on average (2.3% of their size, and 0.29 eV at most). VASP in our DFT code's place moved 7 barriers by 0.01 eV on average (0.3% of their size, and 0.02 eV at most), and 4 vacancies' formation energies by 0.01 eV on average (0.3% of their size, and 0.02 eV at most). The search can miss a lower path or form. Of 53 routes that a test searched again, twice as hard and with other potentials, 4 ended with a saddle or a resting form over 0.1 eV lower, and 2 with one that much higher, by up to 23% of the barrier. Binding energies are less sure in proportion. The denser mesh moved 7 of them by 0.03 eV on average (9% of their size, and 0.06 eV at most), and the larger cells moved 10 by 0.04 eV (10%, and 0.14 eV at most).", "doubts": ["Some of these results are doubtful; see the notes after them."], "host": {"name": "HfB₂", "structure": "AlB₂ type", "space_group": "P6/mmm (191)", "r²SCAN lattice constants, Å": [3.137, 3.137, 3.479], "r²SCAN bulk modulus, GPa": 258, "supercell": "192 sites, at least 12.55 Å from their images", "formation energy, eV per atom": {"r²SCAN": -1.07, "PBEsol": -1.08, "RPBE": -0.98, "optB86b-vdW": -1.04}, "r²SCAN mean Bader charges, e": {"Hf": 1.7, "B": -0.85}, "r²SCAN chemical potentials, in eV from the pure elements'": {"Hf-rich": {"Hf": 0.0, "B": -1.6}, "B-rich": {"Hf": -3.21, "B": 0.0}}}, "values": {"migration barrier, eV": {"r²SCAN": 4.85, "PBEsol": 5.01, "RPBE": 4.65, "optB86b-vdW": 4.81}, "vacancy's formation energy, eV": {"against pure Hf": {"r²SCAN": 4.62, "PBEsol": 5.1, "RPBE": 4.33, "optB86b-vdW": 4.76}, "Hf-rich": {"r²SCAN": 4.62, "PBEsol": 5.1, "RPBE": 4.33, "optB86b-vdW": 4.76}, "B-rich": {"r²SCAN": 1.41, "PBEsol": 1.86, "RPBE": 1.4, "optB86b-vdW": 1.63}}, "activation energy with equilibrium vacancies, eV": {"Hf-rich": {"r²SCAN": 9.01, "PBEsol": 9.64, "RPBE": 8.52, "optB86b-vdW": 9.07}, "B-rich": {"r²SCAN": 5.8, "PBEsol": 6.41, "RPBE": 5.58, "optB86b-vdW": 5.94}}, "binding energy of the lowest pair, eV": {"r²SCAN": 0.47, "PBEsol": 0.46, "RPBE": 0.47, "optB86b-vdW": 0.5}, "activation energy at a fixed concentration of vacancies, eV": {"r²SCAN": 4.38, "PBEsol": 4.54, "RPBE": 4.19, "optB86b-vdW": 4.31}, "r²SCAN binding energy of a pair 5.43 Å apart, partly with the quicker settings, eV": -0.32, "the path's highest hop that moves the guest": {"in which": "the guest moves 1.73 Å", "its top over the lowest pair, eV": {"r²SCAN": 1.04, "PBEsol": 1.24, "RPBE": 1.01, "optB86b-vdW": 1.1}}, "directions": "That barrier is for travel within the (0 0 1) plane or any equivalent. A vacancy that goes further than 5.7 Å from the guest wasn't tried, and might open more directions at that barrier.", "migration barrier in all three dimensions (an upper bound), eV": {"r²SCAN": 8.56, "PBEsol": 8.76, "RPBE": 8.11, "optB86b-vdW": 8.51}, "agreement": "r²SCAN, PBEsol, RPBE and optB86b-vdW put the migration barrier from 4.65 to 5.01 eV, a spread of 7% of r²SCAN's value."}, "rates": {"about": "Each is log₁₀ of a rate in s⁻¹, as ν exp(−E/kT) with that functional's energy. ν is 3.7 THz, the frequency in a sine-shaped well of the limiting hop's r²SCAN height, length and mass. That leaves out the entropy and the number of equivalent hops, which can add two or more decades, and an error of 0.1 eV is 0.75 decades at 400 °C.", "one pair's passages over the highest saddle": {"100 °C": {"r²SCAN": -52.9, "PBEsol": -55.0, "RPBE": -50.3, "optB86b-vdW": -52.3}, "400 °C": {"r²SCAN": -23.7, "PBEsol": -24.9, "RPBE": -22.3, "optB86b-vdW": -23.4}, "800 °C": {"r²SCAN": -10.2, "PBEsol": -10.9, "RPBE": -9.3, "optB86b-vdW": -10.0}}}, "the lowest form, in r²SCAN": {"form": "The guest lies off the sites, 0.7 Å from the nearest. Empty sites: Hf (0.7 Å from the guest), Hf (2.4 Å from the guest).", "guest's nearest atoms' distances, Å": {"B": [2.18, 2.18, 2.19, 2.19, 2.61, 2.61, 2.63, 2.63], "Hf": [2.82]}, "guest's Bader charge, e": -0.36, "guest's Bader volume, Å³": 17.7, "guest's moment, μB": 0.0, "relaxation volume, Å³": -1.2, "atoms around the guest (x y z from it, Å)": "B -1.22 -0.33 1.78; B -1.22 -0.33 -1.78; B 0.35 -1.24 1.78; B 0.35 -1.24 -1.78; B -1.19 1.49 1.77; B -1.19 1.49 -1.77; B 1.92 -0.30 1.78; B 1.92 -0.30 -1.78; Hf -2.76 0.56 0.00; Hf 1.89 -2.12 0.00; B 0.38 2.41 1.76; B 0.38 2.41 -1.76; B 1.93 1.52 1.76; B 1.93 1.52 -1.76; Hf -1.17 3.27 0.00; B -2.76 -1.22 1.75; B -2.76 -1.22 -1.75; Hf 3.45 0.60 0.00"}, "the highest saddle, in r²SCAN": {"on a hop in which": "an atom of Hf moves 3.06 Å", "that atom's nearest atoms' distances, Å": {"B": [2.14, 2.14, 2.42, 2.42, 2.59, 2.59, 2.63, 2.63], "Pt": [2.7]}, "guest's nearest atoms' distances, Å": {"B": [2.21, 2.21, 2.37, 2.38, 2.39, 2.39, 2.85, 2.85, 2.85, 2.85], "Hf": [2.68, 2.7, 2.7]}, "guest's Bader charge, e": -0.69, "guest's Bader volume, Å³": 16.5, "guest's moment, μB": 0.0, "relaxation volume, Å³": 5.6, "atoms around the guest (x y z from it, Å)": "B -1.05 0.62 -1.84; B -1.05 0.62 1.84; B -0.99 -1.20 -1.79; B -0.99 -1.20 1.79; B 0.56 1.48 -1.79; B 0.56 1.48 1.79; Hf -2.67 -0.30 0.00; Hf -1.06 2.48 0.00; Hf 2.32 -1.38 0.00; B 0.62 -2.11 -1.81; B 0.62 -2.11 1.81; B 2.15 0.53 -1.80; B 2.15 0.53 1.80; Hf -0.92 -2.96 0.00; Hf 2.12 2.30 0.00; B 2.15 -1.22 -2.13; B 2.15 -1.22 2.13; B -2.60 1.52 -1.75; B -2.60 1.52 1.75"}, "path": {"about": "Energies here are r²SCAN's with the quicker settings, over form A, which is the lowest with the final ones. These hops can be repeated without end, and each round advances the guest by 1.57 Å along [1 0 0] on average.", "forms": {"A": {"energy, eV": 0.0, "form": "The guest lies off the sites, 0.7 Å from the nearest. Empty sites: Hf (0.7 Å from the guest), Hf (2.4 Å from the guest)."}}, "hops": [{"from": "A", "to": "A", "in which": "an atom of Hf moves 3.06 Å", "top, eV": 4.84}, {"from": "A", "to": "A", "in which": "the guest moves 1.73 Å", "top, eV": 1.04}]}, "notes_on_the_results": {"doubts": ["In r²SCAN the guest and a vacancy on the Hf sites still repel by 0.32 eV when 5.43 Å apart. If that comes from the cell's size, that site's solution, binding and activation energies are off by up to as much.", "A host atom's hop limits the path, and atoms can take wrong sites well under its top. Cycles with two host atoms on wrong sites weren't tried, so the barrier is an upper bound."]}, "run_times": ["r²SCAN relaxation of the perfect supercell, in our DFT code (192 atoms): 156 s on 16 vCPUs (AMD EPYC).", "r²SCAN single points at the full cutoff, on the fine mesh with a search for lower electronic states, and on the coarse mesh, in our DFT code, 7 runs (191 to 192 atoms): 55 to 72 s each on one H100.", "single points in PBEsol, RPBE, optB86b-vdW, in our DFT code, 4 runs (191 to 192 atoms): 17 to 45 s each on one H100.", "relaxations of a reference crystal or molecule in each functional, in our DFT code, 8 runs (1 to 36 atoms): 13 to 83 s each on 8 vCPUs (AMD EPYC, AMD EPYC 9755).", "a search for forms and paths with the learned potential PET-OMat-S 1.0, which only proposes structures (191 atoms): 2,498 s on 8 vCPUs (AMD EPYC).", "a stretch of the search for the lowest path, which is many r²SCAN relaxations and elastic bands, in our DFT code (191 atoms): 516 s on one H100.", "a search for single sites' forms with the learned potential PET-OMat-S 1.0, which only proposes structures, 2 runs (191 to 192 atoms): 168 to 1,089 s each on 4 vCPUs (AMD EPYC).", "r²SCAN relaxations of one site, in our DFT code, 2 runs (191 to 192 atoms): 166 to 982 s each on 8 vCPUs (AMD EPYC, Intel Xeon Platinum 8488C)."]}